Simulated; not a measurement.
{"formula": "Mg4Se3S", "space_group": "Pmn2_1", "property": "refractive index and optical absorption", "method": {"name": "r²SCAN+rVV10 by independent particles, moved to HSE06's gap, without excitons, local fields, phonons or spin–orbit coupling", "program": "dft", "known_error": "In our tests on 54 crystals with direct gaps over 1.2 eV, it missed the refractive index measured below the gap by 3% on average, while Abbe numbers were about a quarter too high, and absorption near the edge was often only half the measured."}, "notes": ["The onsets share the error of HSE06's gap. In our tests on 150 semiconductors to which it gave 1 to 4 eV, HSE06 missed the measured gap by 0.3 eV on average, and was up to about 1 eV too narrow in ionic ones.", "The remaining notes are on the crystal's structure and ground state.", "The gap in r²SCAN+rVV10 is typically 20 to 30% too narrow, by our tests."], "caution": "Some of these results are doubtful; see the notes after them.", "structure": {"cell": {"a": 8.321, "b": 7.206, "c": 6.701}, "sites": [["Mg", "2a", 0, 0.1542, 0], ["Mg", "2a", 0, 0.8302, 0.4825], ["Mg", "4b", 0.243, 0.6711, 0.0005], ["Se", "2a", 0, 0.1629, 0.6163], ["Se", "4b", 0.2492, 0.3322, 0.1168], ["S", "2a", 0, 0.8315, 0.1164]], "relaxed_in": "r²SCAN+rVV10", "starting_structure": "a calculated one from the Alexandria database"}, "values": {"refractive_index_at_long_wavelengths": 2.06, "electronic_permittivity": 4.25, "refractive_index_at_589_nm": 2.14, "refractive_index_at_589_nm_by_polarisation": {"along a": 2.13, "along b": 2.13, "along c": 2.15}, "birefringence_at_long_wavelengths": 0.018, "birefringence_at_589_nm": 0.022, "abbe_number": 20, "onset_of_direct_absorption_at_1_per_μm_eV": 3.93, "onset_above_band_gap_eV": 0.06, "onset_of_direct_absorption_at_10_per_μm_eV": 5.03, "direct_absorption_at_589_nm_per_μm": 0, "efficiency_of_an_ideal_solar_cell_0.5_μm_thick_by_direct_absorption_percent": 0.1}, "ground_state": {"method": "r²SCAN+rVV10", "program": "dft", "energy_above_hull_meV_per_atom": 29, "magnetic_order": "none"}, "notes_on_the_results": {"notes": ["Every transition is moved up by 0.37 eV, which makes the least direct gap 3.87 eV, as in HSE06. That is also its band gap.", "The transition across r²SCAN+rVV10's least direct gap, at Γ, is allowed: its Kane energy 2|p|²/m is 4.2 eV, as a mean over polarisations (0.00 along a, 0.00 along b and 13 along c). Another strong transition lies only 0.07 eV higher, and isn't counted.", "The polarisations' onsets lie close together: their spread, from where one reaches 1 per μm to where all do, is 0.08 eV.", "Up to 11 eV, the mean ε₂, smoothed, has peaks of 10 at 6.5 eV and 7.8 at 8.6 eV.", "Spin–orbit coupling, which is left out, narrows the band gap by 0.09 eV, and may move the onsets by as much.", "The remaining notes are on the crystal's structure and ground state.", "Learned potentials relaxed some other structures of this formula and put them higher, and DFT didn't calculate them, so one may still be lower."]}, "run_times": {"this_property": ["HSE06 single point (16 atoms, 3×3×3 k-mesh): 49 s on 16 vCPUs (AMD EPYC).", "r²SCAN+rVV10 single point with independent-particle optics, 2 runs (16 atoms, 48 k-points): 45 s (1 k-point for the optics, 33 empty bands) and 13 min (74 empty bands) on 4 vCPUs (AMD EPYC).", "Together these used 67 vCPU-minutes."]}}